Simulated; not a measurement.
{"formula": "CaZrNi10", "space_group": "Pmmm", "property": "orbital make-up of the electronic states", "method": {"name": "r²SCAN, with Löwdin's projections of the states", "program": "our DFT code", "known_error": "In our tests on 61 crystals, our DFT code and VASP agreed within 0.05 eV on a centre and 1 point on a share nine times in ten, but another choice of orbitals often changes a share by 10 to 60% of itself, and typically moves a centre by 0.1 eV, or by 0.3 for an early metal's d and 0.7 for a metal's p."}, "notes": ["Our DFT code projects the states on free atoms' orbitals, made orthogonal by Löwdin's method, and our own script averages over energy, so counts and shares are approximate.", "A shell's centre is the mean energy of the middle 80% of its filled states, over all its element's atoms, and its marks are the means around their 10% and 90% points. Its count includes its share of the bonds, so a formally empty shell has one too.", "Energies are from the Fermi level, and states are counted down to −12 eV, or −17 for Zr 4d. A shell may have gaps between its marks, so its centre is a mean and needn't be a level. Weight in a distant band can pull a mark far out, and the centre too.", "Densities of states are of both spins, and are converged to about 5%, except beside narrow peaks and in dips. Those at the Fermi level are averaged over about 0.1 eV, so beside a steep edge they take in its tail.", "The rest of the states lies in shells that aren't named, such as most elements' outer s, or in no orbital, as between the atoms. Most metals' empty p shells aren't projected on, so their neighbours' counts and shares take in part of that weight.", "The empty d shell of Ca is projected on for the shares, and not for the counts.", "The d shell of Ca is wide enough to take in part of the neighbours' states, so its weight at the Fermi level can be too high.", "The remaining notes are on the crystal's structure and ground state.", "r²SCAN can give a metal moments that are too large, or that the real one lacks, and can choose the wrong order."], "structure": {"cell": {"a": 3.905, "b": 4.788, "c": 8.294}, "sites": [["Ca", "1a", 0, 0, 0], ["Zr", "1g", 0, 0.5, 0.5], ["Ni", "1d", 0.5, 0, 0.5], ["Ni", "1f", 0.5, 0.5, 0], ["Ni", "2q", 0, 0, 0.3403], ["Ni", "2r", 0, 0.5, 0.1763], ["Ni", "4v", 0.5, 0.2553, 0.2584]], "relaxed_in": "r²SCAN", "starting_structure": "a calculated one from the Alexandria database"}, "values": {"filled_shells": {"Zr 4d": {"electrons_per_atom": 3.0, "centre_eV": -2.91, "lower_mark_eV": -5.0, "upper_mark_eV": -0.8}, "Ni 3d": {"electrons_per_atom": 8.9, "centre_eV": -2.03, "lower_mark_eV": -3.8, "upper_mark_eV": -0.6}}, "states_at_the_fermi_level_per_eV_per_atom": 0.75, "mean_states_per_eV_per_atom_in_ranges_from_the_fermi_level": {"−1.5 to 0 eV": 2.01, "−0.3 to 0 eV": 0.83, "0 to 0.3 eV": 0.73, "0 to 1.5 eV": 0.65}, "shares_at_the_fermi_level_percent": {"Ni 3d": 79, "Zr 4d": 5, "Ca 3d": 2, "the rest": 14}, "states_at_the_fermi_level_per_eV_per_atom_of_its_element": {"Ca 3d": 0.16, "Zr 4d": 0.47, "Ni 3d": 0.72}}, "ground_state": {"method": "r²SCAN", "program": "our DFT code", "energy_above_hull_meV_per_atom": 15, "magnetic_order": "ferromagnetic"}, "notes_on_the_results": {"notes": ["Within 1.5 eV of the Fermi level the density of states, per eV and atom and averaged over about 0.1 eV, is highest (2.73) at −0.95 eV. Within 1.5 eV of the Fermi level it is lowest (0.48) at +0.90 eV."]}, "run_times": {"this_property": ["Our DFT code, r²SCAN single point with density of states, 2 runs (12 atoms, 360 k-points, 1,904-point k-mesh for the density of states, spin-polarised): 94 to 98 s each on 16 vCPUs (AMD EPYC).", "Of these, the runs added for the analysis of the shells (methods run: r²SCAN) used 26 vCPU-minutes.", "Of these, the runs added for the analysis of the Fermi level (methods run: r²SCAN) used 25 vCPU-minutes.", "A calculation may also rest on runs that weren't added for it."]}}